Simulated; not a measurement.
{"formula": "CaF2", "space_group": "Fm-3m", "property": "phonon spectrum", "method": {"name": "harmonic phonons by finite displacements in r²SCAN", "program": "The DFT code for the forces and phonopy 4.13 for the interpolation, with our own scripts for the force constants and sums", "known_error": "In our tests of r²SCAN on insulators without moments, the highest optical frequency at Γ, without any longitudinal shift, was typically 1.3% from the measured one (91 crystals) and the entropy at 298 K 1.2% (62), with nine in ten within about 6 and 4%, but one soft polar mode was 30% too low."}, "notes": ["The force constants are from frozen waves at 16 distinct wavevectors, on a superlattice that is at least 23 Å across.", "The LO–TO splitting is from Born charges and ε∞ found by perturbation theory with r²SCAN.", "The optical frequencies at Γ are without the shift of the longitudinal modes.", "The sums over the modes are given whether or not the crystal survives to each temperature, and leave out anharmonicity and thermal expansion.", "An instability between the calculated wavevectors could be missed, as could a weak one to a uniform strain.", "The Debye temperature is that of a Debye spectrum with the same mean frequency, and can lie far from the usual one, which rests on the sound waves.", "The dispersion's lines are in the reciprocal axes of the conventional cell, and run from Γ up to the wave that doubles the primitive cell. A point with * is interpolated, which is least sure for the lowest branches, and can make a real mode imaginary. At ζ = 0 the longitudinal modes have their shift for that direction.", "The remaining notes are on the crystal's structure and ground state.", "The gap of a halide in r²SCAN is typically 25 to 35% too narrow, by our tests."], "caution": "The crystal's structure or ground state is in some doubt; see the notes after the results.", "structure": {"cell": {"a": 5.439}, "sites": [["Ca", "4a", 0, 0, 0], ["F", "8c", 0.25, 0.25, 0.25]], "relaxed_in": "r²SCAN", "starting_structure": "a calculated one from the Open Quantum Materials Database"}, "values": {"has_imaginary_modes": false, "highest_frequency_cm-1": 475, "optical_frequencies_at_gamma_cm-1": [262, 262, 262, 328, 328, 328], "highest_longitudinal_frequency_at_gamma_cm-1": 475, "frequencies_at_zone_boundary_cm-1": {"X": [143, 185, 185, 194, 194, 324, 339, 339, 396], "L": [145, 145, 260, 282, 282, 286, 286, 338, 352]}, "dispersion_cm-1": {"(ζ, 0, 0)": {"ζ = 0": [0, 0, 0, 262, 262, 328, 328, 328, 475], "ζ = 1/4*": [51, 51, 110, 258, 258, 311, 330, 330, 469], "ζ = 1/2*": [101, 101, 208, 245, 245, 260, 333, 333, 449], "ζ = 3/4*": [148, 148, 188, 222, 222, 285, 337, 337, 419], "ζ = 1": [143, 185, 185, 194, 194, 324, 339, 339, 396]}, "(ζ, ζ, 0)": {"ζ = 0": [0, 0, 0, 262, 262, 328, 328, 328, 475], "ζ = 1/4*": [73, 89, 139, 254, 270, 312, 314, 331, 453], "ζ = 1/2*": [142, 151, 240, 249, 268, 270, 296, 340, 396], "ζ = 3/4*": [154, 183, 213, 214, 241, 292, 326, 335, 384], "ζ = 1": [143, 185, 185, 194, 194, 324, 339, 339, 396]}, "(ζ, ζ, ζ)": {"ζ = 0": [0, 0, 0, 262, 262, 328, 328, 328, 475], "ζ = 1/8*": [53, 53, 86, 263, 263, 324, 324, 325, 466], "ζ = 1/4*": [99, 99, 167, 266, 266, 314, 314, 316, 439], "ζ = 3/8*": [132, 132, 234, 272, 272, 300, 300, 315, 395], "ζ = 1/2": [145, 145, 260, 282, 282, 286, 286, 338, 352]}}, "density_of_states": {"bin_width_cm-1": 25, "percent_of_modes": [0, 0, 1, 1, 3, 5, 10, 7, 6, 11, 12, 12, 8, 12, 2, 5, 2, 2, 1, 0]}, "mean_frequency_cm-1": 259, "mean_frequency_by_element_cm-1": {"Ca": 230, "F": 273}, "debye_temperature_of_the_mean_frequency_K": 497, "widest_gap_cm-1": 0, "zero_point_energy_meV_per_atom": 48.2, "vibrational_free_energy_meV_per_atom": {"50 K": 48, "100 K": 47, "200 K": 37, "298 K": 18, "600 K": -81, "1000 K": -270}, "vibrational_entropy_J_per_K_mol_atoms": {"50 K": 0.8, "100 K": 4.6, "200 K": 14.5, "298 K": 22.6, "600 K": 38.8, "1000 K": 51.3}, "isochoric_heat_capacity_J_per_K_mol_atoms": {"50 K": 2.3, "100 K": 9.6, "200 K": 18.6, "298 K": 21.7, "600 K": 24.1, "1000 K": 24.6}, "isochoric_specific_heat_at_298_K_J_per_g_K": 0.835, "mean_on_site_force_constant_N_per_m": {"Ca": 141, "F": 91}, "rms_displacement_along_one_axis_at_298_K_Å": {"Ca": 0.079, "F": 0.094}, "rms_displacement_along_one_axis_at_0_K_Å": {"Ca": 0.046, "F": 0.061}}, "measured": ["The measured heat capacity is 22.9 J/(K·mol of atoms), at 300 K (quoted by Nath et al., arXiv:1603.06924, 2016).", "The measured standard entropy is 22.83 J/(K·mol of atoms), at 298 K, from a thermochemical table (quoted by the CRC Handbook of Chemistry and Physics, 2000).", "A measured heat capacity is at constant pressure, and so tends to lie above one at constant volume. It also includes any share of the spins and of the conduction electrons.", "A measured entropy includes any share of the spins and of the conduction electrons, and what expansion adds, which a value at a fixed volume leaves out.", "Measured: Debye temperature 474 K (representative value).", "Measured: Debye temperature 474 K (fluorite, calorimetric).", "Measured: Debye temperature 508 K (calorimetric, low-temperature heat capacity).", "Measured: heat capacity 67.03 J/(mol K), or 22.34 J/(K·mol of atoms).", "Measured: heat capacity 22.3 J/(K·mol of atoms) (fluorite, 298 K).", "Measured: highest zone-centre phonon 320 cm⁻¹ (fluorite, Raman spectroscopy).", "Measured: highest zone-centre phonon 323 cm⁻¹ (fluorite, single crystal, 300 K, Raman spectroscopy).", "Measured: standard entropy 68.87 J/(mol K) (fluorite, 298 K).", "Measured: standard entropy 68.87 J/(mol K), or 22.96 J/(K·mol of atoms) (fluorite, 298.15 K).", "Measured: standard entropy 68.9 J/(mol K), or 23 J/(K·mol of atoms) (fluorite, 298 K).", "Measured: zone-centre LO phonon 463 cm⁻¹ (fluorite, 298 K).", "Measured: zone-centre LO phonon 474 cm⁻¹ (fluorite, 300 K).", "Measured: zone-centre LO phonon 463 cm⁻¹ (infrared absorption)."], "ground_state": {"method": "r²SCAN", "program": "dft", "energy_above_hull_meV_per_atom": 0, "magnetic_order": "none"}, "notes_on_the_results": {"notes": ["The zone's boundary is listed only where a wave doubles the cell. The softest mode there has 100% of its kinetic energy on F, and moves the atoms mostly along the wavevector. F moves furthest.", "The spectrum has no gap wider than 6 cm⁻¹.", "The remaining notes are on the crystal's structure and ground state.", "The crystal's relaxation began in space group Immm with 3 atoms in the primitive cell, and ended within 0.03 Å of the higher symmetry of space group Fm-3m.", "Only estimates put some other structures of this formula higher, so one may still be lower. They rest partly on a stored DFT result in the DFT code's r²SCAN+rVV10, shifted by a fit to the scale of the DFT code's r²SCAN, and partly on a structure that a learned potential relaxed, and DFT didn't."]}, "run_times": {"this_property": ["r²SCAN single point, 42 runs: from 7 s (3 atoms, 6×6×6 k-mesh) to 31 s (18 atoms, 36 k-points) on 4 vCPUs (Intel Xeon), summing to 13 min.", "r²SCAN DFPT permittivity and Born charges with their ground state (3 atoms, 6×6×6 k-mesh, further k-points of its own for the field's response): 8 s on 4 vCPUs (Intel Xeon).", "phonopy, phonon spectrum and thermal properties from given force constants (3 atoms): 2 s on 4 vCPUs (AMD EPYC).", "phonopy, phonon density of states from given force constants (3 atoms): 5 s on 4 vCPUs (AMD EPYC).", "phonopy, phonon dispersion from given force constants (3 atoms): 1 s on 4 vCPUs (AMD EPYC).", "Together these used 53 vCPU-minutes."]}}